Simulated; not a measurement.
{"material": "amorphous SiO₂/largely crystalline HfO₂ with an oxide layer of 75% Yb and 25% Ta", "family": "dipole layers between amorphous silica and largely crystalline hafnia", "design": {"dopant": "Yb", "codopant": "Ta", "share": 25}, "added_cations_1e14_per_cm2": {"Ta": 1.81, "Yb": 5.44}, "method": "Learned potentials made this structure. NEP89 quenched the two films, and PET-MAD relaxed them, and then, with every mass set to 25 u, melted the middle of the stack at 5000 K, held it at 3200 K for 4.5 ps, cooled it to 1400 K in 9 ps and then to 100 K, and relaxed it. r²SCAN in VASP at 420 eV (PAW, Γ point, dipole correction) then relaxed it for up to 12 steps, towards 0.12 eV/Å. Atoms tagged 0 stayed where the potentials put them, and those tagged 2 moved as one body. A threshold shift is the vacuum step of a blank, which is the same stack with a layer of HfO₂, less this stack's. The learned potential is poor for open 4f shells, so it melted Lu in place of Yb, and only the DFT relaxation tells the two apart. There Yb is trivalent, with its 4f electrons held in the core, so their levels are left out of the gap. Our DFT code has no PAW file of Eu, Gd or Yb with 4f in the core, so VASP calculated these cells. The undoped ones are our DFT code's.", "check_against_measurements": "This method missed its check: for six elements, differences between mean shifts were 0.32 V off, where 0.25 was allowed and predicting no change gives 0.44. That supports a large change's direction, and not its size. The other quantities are unchecked. No measured shift was compared for Yb.", "limits": "There is no silicon channel, gate metal or fixed charge, and the layer was put at the interface by hand. The potentials have no explicit long-range electrostatics. PET-MAD's energies favour large dipoles more than r²SCAN's do, so it probably exaggerates differences between layers. The slab's free faces can set its gap. The melt's height is fixed by an assumed volume for each oxide, which the added thickness mostly repeats.", "note": "This is one small glass. Its step scatters from glass to glass by 0.6 to 1.2 V, depending on the layer, so only the mean of many is a prediction. A state's shares are of its weight inside VASP's PAW spheres, and another division would give other shares.", "zero_of_the_shifts": "The blank only adds HfO₂ to HfO₂, which should shift nothing, yet its vacuum step lies 0.26 ± 0.05 V from that of the stack with no layer, for an unknown cause. So the zero of these shifts is unsure by about that much, and those from the blank were mostly more negative than the measured ones.", "threshold_shift_of_all_cells_V": {"mean": 0.003, "standard_error": 0.075, "cells": 128, "mean_from_the_stack_with_no_layer": 0.268}, "r2SCAN": {"vacuum_step_hafnia_less_silica_eV": -2.071, "slab_gap_eV": 3.788, "highest_filled_state_shares": {"O": 0.88, "Si": 0.0, "Hf": 0.07, "Yb": 0.04, "Ta": 0.0}, "lowest_empty_state_shares": {"O": 0.14, "Si": 0.0, "Hf": 0.85, "Yb": 0.0, "Ta": 0.0}, "threshold_shift_V": 0.98, "largest_force_left_eV_per_angstrom": 0.118, "dopants": {"Ta": {"effective_coordination_number": 5.17, "oxygen_bond_angstrom": 1.961, "share_of_its_oxygens_on_Si": 0.2, "share_of_its_oxygens_on_Hf": 0.5}, "Yb": {"effective_coordination_number": 5.5, "oxygen_bond_angstrom": 2.178, "share_of_its_oxygens_on_Si": 0.33, "share_of_its_oxygens_on_Hf": 0.67}}, "Si_O_Si_bridges": 42, "oxygens_on_one_Si": 12, "O_O_bonds": 0}, "structure_from_the_learned_potentials": {"cell_angstrom": [10.5, 10.5, 30.0], "elements": "O O O Si O O Si Si O O O O O O Si O O Si Si O O O Si O O Si Si Si Si O O O Si Si O O O O O O O O O Si O Si O O O O O O Si Si Si O Si O Si O Si O O Si O Si Si O O O O O O O Hf Hf O O O Hf O O O Hf O Hf Hf O O O O Hf O Hf O O Hf O Hf O Hf O O Hf O Hf O O O O O O Hf O O O O Hf Hf Hf O O O O O Hf O Hf O O O Hf Hf Hf O O Hf O Hf O O O O O Yb O Yb Yb O O O Yb O O Yb O O O Ta O Ta Yb O O O O", "tags": "0101010001001100011110011111000000101000011100110011001110000000111100112121111221111222211111112111122221221222211122112221111212112112212211211111111111111111111111", "positions_angstrom": [[1.491, 1.993, 9.101], [1.823, 4.076, 10.655], [9.067, 2.102, 5.596], [4.692, 9.123, 12.007], [9.126, 8.83, 7.753], [0.298, 7.73, 12.476], [10.117, 4.784, 8.477], [3.852, 3.66, 6.764], [1.049, 8.034, 7.82], [4.368, 8.062, 10.835], [8.272, 7.332, 5.753], [5.706, 0.946, 8.322], [7.542, 2.316, 9.779], [0.316, 10.12, 9.4], [5.2, 6.271, 7.379], [8.322, 10.027, 5.558], [3.523, 3.583, 8.325], [0.707, 1.0, 10.146], [1.594, 4.415, 12.255], [10.477, 4.837, 12.558], [8.744, 9.117, 11.802], [2.605, 4.09, 5.852], [10.39, 8.672, 8.756], [1.718, 0.706, 11.413], [8.385, 5.119, 14.057], [8.817, 3.011, 10.498], [7.447, 10.016, 11.844], [8.835, 5.093, 12.486], [1.323, 4.971, 6.227], [8.034, 4.657, 5.949], [4.728, 7.453, 6.373], [4.507, 6.543, 8.826], [7.152, 0.854, 9.074], [3.943, 8.838, 6.669], [2.176, 7.301, 9.921], [4.949, 4.838, 6.675], [9.656, 4.368, 9.968], [9.481, 3.463, 7.773], [6.614, 1.457, 5.877], [8.233, 0.871, 7.855], [0.058, 4.29, 5.487], [7.104, 10.292, 10.263], [3.432, 1.308, 13.431], [3.599, 7.733, 9.398], [1.112, 4.947, 7.855], [1.286, 8.006, 6.207], [9.909, 1.812, 10.701], [3.63, 2.364, 10.747], [4.82, 10.1, 6.242], [6.773, 6.34, 7.64], [8.229, 3.718, 11.856], [9.938, 7.707, 9.956], [9.26, 3.594, 6.156], [5.319, 1.043, 6.732], [2.648, 3.064, 9.634], [0.962, 7.812, 15.612], [3.255, 1.187, 11.817], [9.29, 6.03, 7.838], [9.034, 8.709, 6.129], [0.013, 8.662, 5.479], [8.076, 6.075, 6.756], [2.578, 8.879, 5.819], [1.52, 6.485, 5.73], [8.101, 0.973, 6.232], [6.214, 9.142, 12.473], [1.482, 6.528, 16.556], [9.529, 7.756, 11.529], [8.523, 6.484, 11.765], [3.565, 8.89, 8.248], [4.25, 2.17, 6.336], [4.295, 0.03, 11.382], [7.716, 0.788, 12.803], [6.956, 5.329, 23.814], [7.09, 3.857, 20.476], [4.244, 5.566, 23.914], [5.225, 8.774, 20.15], [0.335, 1.655, 18.754], [8.956, 6.106, 19.235], [4.621, 3.165, 19.893], [4.36, 1.663, 23.954], [8.268, 0.214, 23.956], [4.433, 9.166, 16.072], [8.106, 1.496, 18.897], [1.639, 8.565, 19.332], [0.657, 2.668, 16.173], [7.025, 7.256, 23.128], [1.462, 3.522, 22.345], [5.322, 7.279, 24.347], [0.042, 3.446, 23.934], [0.285, 7.442, 20.55], [1.005, 9.502, 17.741], [6.159, 1.949, 19.492], [8.45, 2.925, 15.462], [7.032, 4.556, 15.631], [8.364, 1.252, 21.577], [2.585, 4.897, 18.336], [9.618, 9.036, 23.749], [0.861, 5.252, 15.905], [3.711, 4.96, 19.919], [5.674, 1.268, 17.782], [9.791, 0.736, 20.057], [8.084, 8.014, 24.521], [8.371, 6.139, 21.983], [9.234, 5.066, 23.508], [5.751, 1.913, 22.521], [1.798, 1.687, 14.728], [2.774, 2.073, 22.872], [4.954, 5.353, 22.099], [1.066, 10.152, 20.491], [2.39, 4.979, 23.351], [3.039, 10.455, 24.113], [8.543, 8.97, 22.039], [6.446, 3.835, 22.366], [6.202, 6.33, 16.276], [7.443, 4.181, 17.635], [3.485, 9.439, 21.717], [10.317, 6.726, 23.994], [4.233, 8.893, 23.584], [2.856, 8.709, 15.087], [4.919, 7.45, 17.222], [4.691, 3.613, 24.428], [5.552, 10.474, 24.074], [8.079, 3.253, 23.412], [1.596, 10.214, 15.08], [2.468, 6.374, 20.792], [8.785, 7.782, 20.355], [1.933, 3.805, 20.445], [9.445, 1.758, 23.291], [5.987, 0.143, 20.435], [0.266, 0.308, 23.901], [3.608, 8.355, 19.005], [7.114, 5.398, 19.176], [6.888, 0.073, 22.448], [0.666, 5.444, 19.616], [3.09, 6.92, 16.295], [2.937, 7.306, 23.81], [1.747, 0.177, 22.38], [10.261, 1.743, 14.002], [1.354, 6.784, 22.602], [5.858, 8.727, 22.181], [0.362, 1.762, 21.764], [0.137, 5.078, 21.86], [0.896, 8.752, 22.717], [9.411, 9.708, 14.476], [5.072, 1.471, 15.725], [8.92, 9.519, 19.397], [9.279, 2.659, 17.482], [2.215, 7.444, 11.941], [1.06, 6.89, 18.113], [6.759, 7.322, 20.322], [8.833, 8.483, 16.905], [10.297, 3.944, 14.661], [3.628, 8.645, 13.194], [3.072, 1.924, 16.285], [7.51, 10.188, 17.537], [5.143, 5.984, 18.83], [6.065, 8.753, 18.283], [10.48, 4.122, 18.424], [8.626, 0.901, 14.527], [1.693, 3.305, 13.424], [10.258, 9.344, 16.227], [1.863, 2.902, 17.888], [9.382, 0.582, 16.573], [2.55, 5.613, 12.652], [5.619, 3.399, 15.233], [6.982, 0.448, 15.527]]}, "structure_after_r2SCAN": {"cell_angstrom": [10.5, 10.5, 30.0], "elements": "O O O Si O O Si Si O O O O O O Si O O Si Si O O O Si O O Si Si Si Si O O O Si Si O O O O O O O O O Si O Si O O O O O O Si Si Si O Si O Si O Si O O Si O Si Si O O O O O O O Hf Hf O O O Hf O O O Hf O Hf Hf O O O O Hf O Hf O O Hf O Hf O Hf O O Hf O Hf O O O O O O Hf O O O O Hf Hf Hf O O O O O Hf O Hf O O O Hf Hf Hf O O Hf O Hf O O O O O Yb O Yb Yb O O O Yb O O Yb O O O Ta O Ta Yb O O O O", "tags": "0101010001001100011110011111000000101000011100110011001110000000111100112121111221111222211111112111122221221222211122112221111212112112212211211111111111111111111111", "positions_angstrom": [[1.491, 1.993, 9.101], [1.91, 4.074, 10.638], [9.067, 2.102, 5.596], [4.778, 9.086, 11.969], [9.126, 8.83, 7.753], [0.293, 7.596, 12.468], [10.117, 4.784, 8.477], [3.852, 3.66, 6.764], [1.049, 8.034, 7.82], [4.475, 7.994, 10.83], [8.272, 7.332, 5.753], [5.706, 0.946, 8.322], [7.552, 2.311, 9.787], [0.317, 10.108, 9.401], [5.2, 6.271, 7.379], [8.322, 10.027, 5.558], [3.523, 3.583, 8.325], [0.727, 0.982, 10.136], [1.728, 4.417, 12.23], [10.594, 4.753, 12.526], [8.768, 9.026, 11.775], [2.605, 4.09, 5.852], [10.39, 8.672, 8.756], [1.772, 0.664, 11.371], [8.571, 5.006, 14.085], [8.847, 2.983, 10.497], [7.535, 10.001, 11.82], [8.95, 5.016, 12.496], [1.323, 4.971, 6.227], [8.034, 4.657, 5.949], [4.728, 7.453, 6.373], [4.507, 6.543, 8.826], [7.152, 0.854, 9.074], [3.943, 8.838, 6.669], [2.197, 7.394, 9.97], [4.949, 4.838, 6.675], [9.685, 4.342, 9.969], [9.481, 3.463, 7.773], [6.614, 1.457, 5.877], [8.233, 0.871, 7.855], [0.058, 4.29, 5.487], [7.158, 10.283, 10.255], [3.583, 1.233, 13.304], [3.631, 7.744, 9.412], [1.112, 4.947, 7.855], [1.286, 8.006, 6.207], [9.929, 1.778, 10.698], [3.686, 2.311, 10.666], [4.82, 10.1, 6.242], [6.773, 6.34, 7.64], [8.308, 3.653, 11.886], [9.951, 7.668, 9.933], [9.26, 3.594, 6.156], [5.319, 1.043, 6.732], [2.672, 3.044, 9.61], [1.257, 7.673, 15.449], [3.332, 1.119, 11.708], [9.29, 6.03, 7.838], [9.034, 8.709, 6.129], [0.013, 8.662, 5.479], [8.076, 6.075, 6.756], [2.578, 8.879, 5.819], [1.52, 6.485, 5.73], [8.101, 0.973, 6.232], [6.276, 9.203, 12.494], [1.767, 6.398, 16.416], [9.544, 7.663, 11.503], [8.558, 6.38, 11.76], [3.565, 8.89, 8.248], [4.25, 2.17, 6.336], [4.323, -0.065, 11.246], [7.9, 0.762, 12.767], [7.314, 5.067, 23.674], [7.478, 3.607, 20.369], [4.602, 5.304, 23.774], [5.571, 8.522, 20.032], [0.653, 1.432, 18.633], [9.284, 5.874, 19.118], [5.025, 2.978, 19.8], [4.719, 1.402, 23.814], [8.626, -0.047, 23.816], [4.75, 9.066, 16.029], [8.44, 1.274, 18.813], [1.965, 8.354, 19.167], [0.933, 2.568, 16.102], [7.384, 6.995, 22.988], [1.82, 3.26, 22.205], [5.681, 7.017, 24.207], [0.4, 3.185, 23.793], [0.643, 7.208, 20.418], [1.412, 9.281, 17.557], [6.519, 1.706, 19.43], [8.71, 2.747, 15.397], [7.244, 4.336, 15.586], [8.718, 0.984, 21.456], [2.916, 4.698, 18.242], [9.977, 8.775, 23.609], [1.142, 5.126, 15.774], [4.062, 4.742, 19.808], [5.993, 1.025, 17.744], [10.152, 0.505, 19.941], [8.443, 7.753, 24.381], [8.729, 5.877, 21.843], [9.592, 4.804, 23.368], [6.11, 1.651, 22.381], [2.046, 1.607, 14.64], [3.133, 1.811, 22.732], [5.313, 5.092, 21.959], [1.423, 9.917, 20.352], [2.748, 4.717, 23.211], [3.397, 10.194, 23.973], [8.902, 8.708, 21.899], [6.804, 3.573, 22.226], [6.394, 6.102, 16.155], [7.742, 4.002, 17.558], [3.847, 9.199, 21.594], [10.676, 6.464, 23.854], [4.592, 8.631, 23.443], [3.119, 8.66, 15.11], [5.208, 7.276, 17.131], [5.05, 3.352, 24.288], [5.91, 10.212, 23.934], [8.437, 2.992, 23.272], [1.839, 10.132, 14.996], [2.821, 6.127, 20.686], [9.154, 7.552, 20.209], [2.317, 3.557, 20.325], [9.804, 1.496, 23.15], [6.353, -0.121, 20.319], [0.625, 0.047, 23.761], [3.936, 8.147, 18.888], [7.446, 5.185, 19.116], [7.246, -0.188, 22.308], [1.025, 5.227, 19.495], [3.373, 6.824, 16.219], [3.296, 7.045, 23.669], [2.106, -0.085, 22.24], [10.532, 1.628, 13.933], [1.712, 6.522, 22.462], [6.217, 8.466, 22.04], [0.717, 1.51, 21.633], [0.502, 4.817, 21.726], [1.254, 8.491, 22.577], [9.682, 9.596, 14.344], [5.344, 1.171, 15.719], [9.31, 9.29, 19.265], [9.583, 2.479, 17.407], [2.238, 7.513, 11.985], [1.365, 6.69, 17.993], [7.144, 7.101, 20.209], [9.149, 8.319, 16.767], [10.515, 3.83, 14.598], [3.76, 8.633, 13.202], [3.343, 1.719, 16.192], [7.849, 9.975, 17.474], [5.477, 5.81, 18.759], [6.407, 8.516, 18.186], [10.812, 3.901, 18.355], [8.882, 0.796, 14.45], [1.892, 3.291, 13.386], [10.553, 9.217, 16.065], [2.18, 2.697, 17.792], [9.702, 0.428, 16.495], [2.638, 5.657, 12.607], [5.883, 3.11, 15.222], [7.3, 0.247, 15.496]]}, "run_times": ["melt and quench of 2 cells with the learned potential PET-MAD, 64 runs (166 atoms): 2,061 to 5,567 s each on 4 vCPUs (AMD EPYC, Intel Xeon).", "r²SCAN relaxation in VASP, 128 runs (166 atoms): 935 to 7,889 s each on 16 vCPUs (AMD EPYC, Intel Xeon).", "HSE06 single point in VASP, 4 runs (166 atoms): 1,552 to 1,945 s each on 16 vCPUs (AMD EPYC)."]}